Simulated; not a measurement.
{"formula": "NaAgP2O6", "space_group": "C2/c", "property": "effective masses", "method": {"name": "r²SCAN without spin–orbit coupling or phonons, as the bare bands' conductivity masses, averaged over each edge's carriers at 300 K", "program": "The DFT code and BoltzTraP2 26.3.1", "known_error": "We have no test on bands as narrow as its holes', whose masses depend strongly on the functional, and whose real carriers often hop as small polarons, while in our tests the electrons' masses of 12 semiconductors were 8% off HSE06's."}, "notes": ["A carrier's mass is the harmonic mean over directions.", "The distance to the next band is the least at one k-point, among the states within 0.1 eV of the edge.", "Coordinates of k are in the reciprocal axes of the conventional cell.", "The remaining notes are on the crystal's structure and ground state.", "r²SCAN puts Cu's and Ag's filled d levels too high, so such a compound's gap is typically 0.8 to 1.5 eV too narrow, and can close."], "values": {"electron_mass_mₑ": 0.55, "electron_masses_by_direction_mₑ": {"at 15° from the normal to the bc plane": 0.49, "along b": 0.55, "at 15° from c": 0.61}, "electron_density_of_states_mass_mₑ": 0.54, "effective_density_of_conduction_states_at_300_K_per_cm3": 9.9e+18, "conduction_bottom_at": "Γ", "distance_to_the_next_conduction_band_eV": 2.69, "hole_mass_mₑ": 5.8, "hole_masses_by_direction_mₑ": {"at 24° from [101]": 4.5, "along b": 6.5, "at 18° from [10−1]": 6.9}, "hole_density_of_states_mass_mₑ": 6.6, "effective_density_of_valence_states_at_300_K_per_cm3": 4.3e+20, "valence_top_at": "zone-boundary point k = (1, 0, 0)", "distance_to_the_next_valence_band_eV": 0.06}, "structure": {"cell": {"a": 10.378, "b": 10.295, "c": 4.67, "beta": 95.71}, "sites": [["Na", "4e", 0, 0.213, 0.25], ["Ag", "4e", 0, 0.5966, 0.25], ["P", "8f", 0.2162, 0.0876, 0.7778], ["O", "8f", 0.1321, 0.1983, 0.6823], ["O", "8f", 0.1398, 0.3993, 0.204], ["O", "8f", 0.1717, 0.0394, 0.0828]], "relaxed_in": "r²SCAN", "starting_structure": "a calculated one from the Alexandria database"}, "ground_state": {"method": "r²SCAN", "program": "dft", "energy_above_hull_meV_per_atom": 24, "magnetic_order": "none"}, "run_times": {"this_property": ["r²SCAN single point with band energies, 5 runs (20 atoms, 40 k-points): from 14 s (bands at 69 k-points) to 42 s (bands at 298 k-points) on 16 vCPUs (Intel Xeon), summing to 2.2 min.", "BoltzTraP2, band interpolation and Boltzmann transport (20 atoms, 5 bands, 494 irreducible k-points): 7 s on 4 vCPUs (Intel Xeon).", "Together these used 35 vCPU-minutes."]}}